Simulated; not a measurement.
{"material": "amorphous Si₇₈B₂₂ oxynitride with 16% N", "nominal_atomic_percent": {"B": 8.0, "N": 10.18, "O": 53.45, "Si": 28.36}, "how_its_cells_were_made": "The learned potential PET-MAD-S 1.6 cooled 6 melts of about 99 atoms (starting temperature 4000 to 4500 K) at 110 to 120 K/ps, with its pressure corrected to DFT's, to 45% of their starting temperature, and then to 300 K in a few ps. VASP, in r²SCAN+rVV10 without spin, then relaxed each glass's atoms and volume at 0 K. Springs kept the hot anions from pairing. So fast a quench leaves more disorder than a real glass has, and the composition may really crystallise or unmix.", "cell": "Number 6 of 6. One cell's values scatter about the glass's.", "atoms_in_the_cell": {"B": 8, "N": 10, "O": 53, "Si": 28}, "structure": {"method": "A learned potential's quench, last relaxed in r²SCAN+rVV10 by our DFT code.", "cubic_cell_side_angstrom": 10.728, "positions_angstrom": {"B": [[2.33, 8.03, 1.51], [3.03, 10.68, 3.57], [4.09, 9.28, 7.91], [5.4, 3.98, 4.91], [3.19, 0.24, 6.07], [1.42, 9.53, 5.35], [7.63, 4.27, 8.55], [4.62, 6.23, 5.4]], "N": [[0.95, 8.21, 4.8], [2.43, 10.45, 4.89], [0.76, 3.06, 2.4], [4.35, 5.04, 0.21], [0.9, 9.53, 6.76], [6.18, 4.34, 3.76], [6.38, 3.93, 9.18], [8.25, 2.99, 8.08], [8.18, 5.59, 8.32], [9.85, 7.37, 7.05]], "O": [[9.8, 4.33, 0.7], [8.29, 4.07, 5.54], [5.59, 6.17, 8.44], [6.28, 0.79, 2.22], [2.62, 1.49, 8.83], [1.6, 6.72, 7.08], [3.21, 8.32, 8.31], [9.49, 8.03, 3.22], [7.14, 7.91, 9.7], [0.62, 3.18, 9.76], [8.62, 9.21, 5.4], [4.25, 10.18, 3.23], [8.15, 10.38, 0.75], [3.81, 10.12, 6.9], [5.61, 2.82, 5.57], [4.51, 4.86, 5.49], [10.44, 4.83, 6.85], [4.72, 7.66, 10.45], [10.33, 2.47, 6.09], [3.31, 1.59, 6.29], [2.4, 9.15, 0.67], [5.91, 6.55, 1.87], [0.07, 0.99, 8.49], [3.31, 5.59, 8.62], [6.09, 1.34, 7.63], [1.63, 5.08, 0.43], [8.85, 3.56, 3.04], [5.7, 9.9, 0.31], [5.87, 0.33, 4.97], [0.62, 9.5, 9.49], [0.39, 5.79, 3.39], [1.13, 7.86, 2.1], [10.63, 9.99, 1.3], [1.81, 3.39, 7.33], [4.24, 3.39, 8.32], [2.35, 0.73, 2.63], [7.24, 7.87, 7.17], [7.88, 6.02, 3.64], [6.91, 9.22, 3.39], [2.99, 2.77, 0.91], [2.84, 4.68, 2.65], [6.74, 1.47, 10.23], [1.44, 4.01, 4.88], [10.65, 5.74, 9.29], [3.35, 7.18, 1.75], [5.36, 6.84, 4.42], [7.96, 1.52, 5.83], [9.16, 9.78, 7.89], [4.02, 7.02, 6.3], [1.34, 0.95, 0.23], [9.53, 1.72, 1.3], [5.29, 9.41, 8.54], [9.09, 10.63, 3.25]], "Si": [[1.07, 9.94, 0.23], [8.65, 8.59, 6.88], [4.62, 6.59, 0.88], [8.51, 9.2, 3.81], [9.34, 0.16, 1.68], [9.8, 5.87, 7.89], [0.67, 3.68, 6.25], [6.35, 1.47, 6.01], [6.69, 0.37, 0.68], [3.12, 2.5, 7.64], [3.01, 4.42, 1.01], [6.77, 2.29, 8.81], [9.86, 3.19, 1.86], [0.02, 10.14, 8.08], [0.29, 7.45, 3.4], [4.79, 4.81, 9.1], [3.12, 6.83, 7.65], [1.37, 4.46, 3.33], [0.29, 4.64, 10.38], [0.63, 7.83, 6.45], [7.03, 6.86, 8.43], [6.26, 6.04, 3.35], [5.85, 10.48, 3.44], [7.89, 4.41, 4.02], [5.76, 8.74, 9.93], [1.15, 1.74, 9.41], [8.77, 2.78, 6.46], [1.86, 1.91, 1.68]]}}, "density": {"method": "The volume that VASP's r²SCAN+rVV10 gave after the learned potential's quench.", "known_error": "It was 4% from the measured density (root mean square) in 45 oxide glasses and dense films.", "g_per_cm3": 2.5}, "thermal_conductivity": {"method": "Calculated by the harmonic theory of Allen and Feldman, in r²SCAN+rVV10 without spin, by our plane-wave PAW DFT code. That relaxed the cell's atoms again at its volume, to 0.003 eV/Å, and found its force constants by perturbation theory, at 500 eV and Γ. They were interpolated to 4×4×4 wavevectors, with the long-ranged forces of the Born charges. A mode's diffusivity sums its couplings to the others by the heat flux, and we gave that sum's delta function a Gaussian's standard deviation of 1.7 meV, which is four spacings of the lower half of the modes. The modes have Bose–Einstein statistics, and the structure is frozen at every temperature. Anharmonicity, the long free paths of sound waves, any electrons' heat and a film's interfaces are left out.", "known_error": "It usually reads low, and it failed its check on films. For about 55 bulk oxide glasses at room temperature, it gave a median 0.8 of the measured value, and 0.65 to 1.1 for eight in ten. About a quarter of those were measured as diffusivities, which we multiplied by our own heat capacities. For 19 oxide and nitride films the median was 0.8 too, but that range was 0.5 to 1.6, and it predicted the changes between one laboratory's films no better than assuming none. In–Zn and In–Ga–Zn oxides read 0.45 to 0.75, and no oxide of Hf or Zr could be checked. Other temperatures are nearly unchecked, and the cold values can be much lower still, as Si₃N₄'s was at 100 K.", "at_300_k_w_per_m_k": 0.937, "along_x_y_and_z_at_300_k_w_per_m_k": [0.89, 0.953, 0.97], "by_temperature_w_per_m_k": {"100 K": 0.407, "150 K": 0.602, "200 K": 0.746, "250 K": 0.854, "300 K": 0.937, "400 K": 1.05, "500 K": 1.13, "600 K": 1.18}}, "dielectric_response": {"method": "Perturbation theory in r²SCAN+rVV10 by our DFT code, on a shifted 2×2×2 mesh, with the ions' part from the harmonic modes at Γ. One soft mode can dominate that part in a cell.", "known_error": "These weren't themselves checked against measurements. In 356 oxide cells both constants were a median 2% above those of a method in VASP, whose static constant erred by about 25% against measured oxides. That one was 1.6 to 1.8 times too high for five of nine films with much La or Zr, and only 0.4 to 0.6 of the four highest measured constants, those of Nb₂O₅, SrTa₂O₆, LaLuO₃ and a bismuth borate.", "electronic_dielectric_constant": 2.53, "static_dielectric_constant": 4.71, "mean_born_charges_e": {"B": 2.17, "N": -1.97, "O": -1.68, "Si": 3.27}}, "run_times": ["r²SCAN+rVV10 relaxation, perturbation theory with a field and Allen–Feldman sums in our DFT code (99 atoms): 387 s on 16 vCPUs (AMD EPYC)."]}